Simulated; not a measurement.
{"material": "amorphous Zn₀.₈La₀.₂O₁.₁ on monolayer MoSe₂", "family": "amorphous insulators on monolayer channels", "design": {"channel": "MoSe2", "host": "Zn", "guest": "La", "share": 0.2, "nitrogen": 0}, "what": "one periodic stack of amorphous Zn₀.₈La₀.₂O₁.₁ and monolayer MoSe₂, with two interfaces", "formula": "La14Mo12Zn56H8O81Se24", "method": "A stack is periodic, with one perfect trigonal prismatic sheet of 12 formula units between the two faces of a film of the insulator. The film was melted and quenched alone by the learned potential PET-MAD, with every mass set to 25 u, and four hydrogens on each face, which extra anions balance (two H₂O in an oxide). Restraints kept it within 21 Å, the anions apart, and each hydrogen on an anion near its face. That potential, with D3's dispersion, laid the sheet on the film and set the stack's height. Then r²SCAN+rVV10 relaxed its atoms for up to about eight steps at Γ, and r²SCAN at one other k-point lined up the sheet and the film's middle by the potentials at their atoms. The insulator's edges are medians over 6 cells of the glass alone, which PET-MAD quenched and r²SCAN relaxed. They are from PBE0 with 1/ε∞ of exact exchange, in one snapshot of PET-MAD's zero-point and 300 K vibrations. The sheet is cut from the 2H crystal, as r²SCAN+rVV10 relaxes that. Its edges are the free sheet's in HSE06, each moved as spin–orbit coupling moves r²SCAN's. The code is our DFT code, but for the crystal, the spin–orbit shifts and the glass's ε∞, which are VASP's.", "check_against_measurements": {"summary": "This method failed its check, against 20 barriers for holes by photoemission on MoS₂ and WS₂ of one or more layers. A change of insulator was 1.31 eV off (root mean square), where 0.5 was allowed and predicting no change gives 1.28. The values were 1.0 eV off, and the worst, one each of TiO₂ and ZnO, 2.5 eV. Three changes of channel on silica were 0.95 eV off, against 0.57. Six conduction edges by internal photoemission were from 0.4 eV too low to 1.4 eV too high. These figures are from before hydrogen was tethered to the anions in the melt. The channel's gap, which the barrier for electrons subtracts, is unchecked, as are the density, the permittivity and the bonds.", "properties": {}}, "caveats": ["The barriers rest on the dipoles of the film's faces, which the potential and the assumed amount of hydrogen set, and the standard errors leave that out. The potential feels no long-range field, and nothing keeps a film unpolarised. So a stack's barriers are for the film's middle, between faces whose own can differ by 2 eV. An insulator that is grown on a sheet may meet it quite differently, and its screening of the sheet's gap isn't included.", "A stack has a gap if r²SCAN gives it over 0.3 eV at its one k-point. The others are averaged in, and the mean is unsound if they are the majority.", "By our own rule, a cell is partly crystallised if its cations' strongest Bragg peak is over half a perfect crystal's. Glassy ones have 0.15 to 0.4 of it, and some lie between.", "The hybrid's gaps of these glasses can miss those of real films by about 2 eV either way. Silica's is 9.9 eV against a measured 8.9 (Afanas'ev and Stesmans, 2000).", "The quick quench leaves defects in some films, such as molecules of water, or silicon with under four anions."], "this_stack": {"electron_barrier_ev": 0.795, "hole_barrier_ev": 1.042, "r2scan_gap_at_one_k_point_ev": 1.724}, "mean_of_all_stacks": {"electron_barrier_ev": 1.01, "hole_barrier_ev": 0.829, "percent_with_a_gap": 100.0}, "partly_crystallised": false, "strongest_bragg_peak_of_the_cations": 0.145, "closest_pair_across_without_hydrogen": {"atoms": "Se–O", "angstrom": 2.75}, "hydrogens_on_no_anion": 0, "oxygens_with_two_or_more_hydrogens": 0, "quench_ps": 16.5, "structure_from_learned_potential": {"lattice_angstrom": [[11.46, 0.0, 0.0], [-5.73, 9.924, 0.0], [0.0, 0.0, 26.216]], "sites_fractional": [["Mo", 0.1477, 0.6274, 0.0571], ["Se", 0.8184, 0.2966, 0.9951], ["Se", 0.8168, 0.2992, 0.1193], ["Mo", 0.3158, 0.965, 0.0581], ["Se", 0.9844, 0.6316, 0.9936], ["Se", 0.9823, 0.6295, 0.1201], ["Mo", 0.1484, 0.1289, 0.0579], ["Se", 0.8171, 0.7978, 0.9945], ["Se", 0.8175, 0.7962, 0.1217], ["Mo", 0.3164, 0.4629, 0.0577], ["Se", 0.9821, 0.1285, 0.9947], ["Se", 0.9834, 0.1298, 0.1218], ["Mo", 0.4833, 0.7944, 0.0584], ["Se", 0.1489, 0.461, 0.9948], ["Se", 0.1503, 0.4632, 0.1209], ["Mo", 0.4852, 0.2987, 0.0573], ["Se", 0.1502, 0.9639, 0.9945], ["Se", 0.1496, 0.9637, 0.1214], ["Mo", 0.6521, 0.6306, 0.0578], ["Se", 0.3157, 0.296, 0.9944], ["Se", 0.3178, 0.2968, 0.1204], ["Mo", 0.8173, 0.9623, 0.0587], ["Se", 0.4842, 0.6295, 0.9952], ["Se", 0.484, 0.6285, 0.1213], ["Mo", 0.6501, 0.1293, 0.0582], ["Se", 0.3167, 0.7971, 0.9955], ["Se", 0.3134, 0.7946, 0.12], ["Mo", 0.8174, 0.4654, 0.0566], ["Se", 0.4849, 0.1312, 0.9954], ["Se", 0.4834, 0.132, 0.1205], ["Mo", 0.9834, 0.7975, 0.0576], ["Se", 0.6504, 0.4646, 0.9935], ["Se", 0.6516, 0.464, 0.1205], ["Mo", 0.9841, 0.2957, 0.0582], ["Se", 0.6499, 0.9602, 0.996], ["Se", 0.6478, 0.9611, 0.1212], ["La", 0.1184, 0.6341, 0.3356], ["O", 0.3346, 0.3625, 0.4012], ["O", 0.0459, 0.4615, 0.5938], ["O", 0.3593, 0.0042, 0.8913], ["Zn", 0.4007, 0.6583, 0.2888], ["O", 0.0345, 0.8516, 0.7498], ["Zn", 0.6013, 0.245, 0.2414], ["O", 0.3023, 0.0196, 0.5327], ["Zn", 0.6312, 0.8549, 0.663], ["O", 0.6331, 0.2415, 0.4098], ["Zn", 0.19, 0.0535, 0.4831], ["La", 0.7952, 0.7213, 0.6055], ["La", 0.3083, 0.4564, 0.8645], ["Zn", 0.0897, 0.3581, 0.6526], ["O", 0.2952, 0.6125, 0.9078], ["Zn", 0.5284, 0.2586, 0.3534], ["O", 0.3322, 0.0678, 0.7843], ["O", 0.0426, 0.6941, 0.2482], ["O", 0.4807, 0.4574, 0.7177], ["La", 0.0772, 0.3152, 0.5293], ["O", 0.3272, 0.6412, 0.3603], ["Zn", 0.2483, 0.1756, 0.379], ["O", 0.3041, 0.1742, 0.6809], ["La", 0.2114, 0.1046, 0.602], ["O", 0.8722, 0.0802, 0.2871], ["Zn", 0.2336, 0.4531, 0.385], ["O", 0.8513, 0.1877, 0.3942], ["La", 0.2581, 0.2316, 0.7585], ["O", 0.2135, 0.2204, 0.5118], ["Zn", 0.9498, 0.7891, 0.2756], ["Zn", 0.6217, 0.0964, 0.6256], ["O", 0.6957, 0.9831, 0.6044], ["O", 0.7634, 0.7246, 0.2698], ["O", 0.1028, 0.3857, 0.3301], ["O", 0.9656, 0.7476, 0.3488], ["O", 0.3458, 0.7841, 0.5895], ["Zn", 0.2408, 0.5938, 0.5959], ["O", 0.0061, 0.3935, 0.7081], ["Zn", 0.5312, 0.1537, 0.8813], ["Zn", 0.8001, 0.8083, 0.8521], ["Zn", 0.1392, 0.4199, 0.2565], ["O", 0.6115, 0.2858, 0.8298], ["O", 0.1935, 0.1789, 0.8534], ["Zn", 0.9533, 0.3744, 0.4249], ["Zn", 0.5195, 0.9667, 0.2214], ["O", 0.4951, 0.0223, 0.6755], ["Zn", 0.4884, 0.3219, 0.6727], ["O", 0.868, 0.5405, 0.7945], ["O", 0.6077, 0.1648, 0.3092], ["O", 0.685, 0.6222, 0.8668], ["Zn", 0.2619, 0.9102, 0.4015], ["Zn", 0.9955, 0.1964, 0.3384], ["O", 0.3466, 0.9541, 0.2244], ["Zn", 0.722, 0.7115, 0.45], ["Zn", 0.4899, 0.9626, 0.3249], ["O", 0.5805, 0.9237, 0.3796], ["O", 0.1376, 0.4525, 0.4493], ["O", 0.9532, 0.3637, 0.2348], ["O", 0.0074, 0.1024, 0.7628], ["O", 0.0558, 0.2071, 0.613], ["O", 0.3215, 0.0846, 0.4269], ["Zn", 0.57, 0.7898, 0.7784], ["O", 0.5293, 0.852, 0.2728], ["O", 0.0966, 0.9711, 0.2684], ["O", 0.2093, 0.7639, 0.706], ["O", 0.7995, 0.8695, 0.4024], ["La", 0.5518, 0.1209, 0.7562], ["O", 0.1405, 0.7287, 0.4188], ["La", 0.3706, 0.8045, 0.8667], ["Zn", 0.9393, 0.5085, 0.5458], ["O", 0.7176, 0.2531, 0.5886], ["O", 0.1914, 0.7388, 0.8102], ["Zn", 0.3307, 0.8718, 0.6526], ["Zn", 0.4661, 0.7446, 0.4106], ["La", 0.7207, 0.8709, 0.3175], ["O", 0.1709, 0.3867, 0.7915], ["O", 0.7328, 0.7735, 0.779], ["O", 0.8049, 0.5918, 0.447], ["Zn", 0.6253, 0.3573, 0.5683], ["O", 0.9701, 0.9433, 0.581], ["Zn", 0.8865, 0.0557, 0.4287], ["O", 0.884, 0.1034, 0.5007], ["Zn", 0.7198, 0.3934, 0.4584], ["O", 0.4668, 0.3544, 0.5991], ["Zn", 0.9002, 0.9378, 0.5144], ["La", 0.4154, 0.4144, 0.4852], ["Zn", 0.2055, 0.6439, 0.4693], ["Zn", 0.0082, 0.7187, 0.8065], ["O", 0.5477, 0.3703, 0.2365], ["O", 0.6616, 0.1009, 0.8981], ["O", 0.6449, 0.3282, 0.7065], ["Zn", 0.8917, 0.0368, 0.6214], ["O", 0.9025, 0.4554, 0.3679], ["O", 0.4631, 0.5304, 0.2949], ["Zn", 0.5013, 0.5079, 0.3661], ["O", 0.6384, 0.4609, 0.3446], ["Zn", 0.2256, 0.8896, 0.7605], ["Zn", 0.818, 0.5723, 0.3712], ["O", 0.3927, 0.759, 0.4741], ["O", 0.4479, 0.3837, 0.8187], ["O", 0.0879, 0.6753, 0.5196], ["Zn", 0.4124, 0.4877, 0.6017], ["Zn", 0.6421, 0.5394, 0.2714], ["Zn", 0.469, 0.5957, 0.6865], ["Zn", 0.8989, 0.9102, 0.7401], ["Zn", 0.234, 0.7664, 0.2234], ["O", 0.3554, 0.193, 0.3178], ["Zn", 0.2138, 0.8349, 0.5577], ["Zn", 0.7661, 0.2742, 0.3504], ["Zn", 0.8218, 0.1732, 0.2436], ["La", 0.6614, 0.5328, 0.7765], ["O", 0.0166, 0.8999, 0.4657], ["Zn", 0.4608, 0.116, 0.4876], ["O", 0.865, 0.3628, 0.4925], ["Zn", 0.379, 0.3371, 0.2689], ["O", 0.2063, 0.2976, 0.2404], ["Zn", 0.0506, 0.7831, 0.6819], ["O", 0.5355, 0.6169, 0.4271], ["O", 0.4869, 0.7604, 0.71], ["Zn", 0.2818, 0.0165, 0.2819], ["O", 0.0538, 0.0933, 0.3821], ["Zn", 0.6449, 0.0765, 0.4235], ["La", 0.8486, 0.438, 0.6622], ["O", 0.8172, 0.8955, 0.6736], ["O", 0.4022, 0.6467, 0.8102], ["O", 0.3173, 0.5053, 0.544], ["O", 0.167, 0.884, 0.6247], ["O", 0.7211, 0.7734, 0.5191], ["O", 0.84, 0.9856, 0.8662], ["La", 0.234, 0.596, 0.7472], ["O", 0.553, 0.316, 0.4991], ["Zn", 0.996, 0.7175, 0.4649], ["Zn", 0.7567, 0.1796, 0.5249], ["O", 0.6664, 0.1418, 0.2089], ["Zn", 0.9828, 0.8952, 0.3888], ["O", 0.797, 0.5224, 0.579], ["Zn", 0.011, 0.0801, 0.8395], ["O", 0.2975, 0.8917, 0.3309], ["Zn", 0.2493, 0.0515, 0.8568], ["O", 0.8109, 0.2137, 0.7921], ["La", 0.5394, 0.8191, 0.5386], ["O", 0.0068, 0.8496, 0.8581], ["O", 0.2369, 0.616, 0.2524], ["Zn", 0.735, 0.0555, 0.8381], ["O", 0.8687, 0.6404, 0.6749], ["O", 0.2811, 0.5039, 0.6553], ["O", 0.5661, 0.6723, 0.6172], ["O", 0.5889, 0.0473, 0.495], ["Zn", 0.8044, 0.3652, 0.8137], ["Zn", 0.986, 0.2641, 0.7628], ["O", 0.5597, 0.9454, 0.805], ["H", 0.9862, 0.6133, 0.2291], ["H", 0.1993, 0.2723, 0.205], ["H", 0.0792, 0.0447, 0.2652], ["H", 0.944, 0.3844, 0.1998], ["H", 0.0133, 0.8252, 0.8927], ["H", 0.6981, 0.5879, 0.8984], ["H", 0.7266, 0.1519, 0.9241], ["H", 0.4894, 0.3348, 0.8339]]}, "structure_after_r2scan": {"lattice_angstrom": [[11.46, 0.0, 0.0], [-5.73, 9.924, 0.0], [0.0, 0.0, 26.216]], "sites_fractional": [["Mo", 0.173, 0.6357, 0.057], ["Se", 0.843, 0.3069, 0.9953], ["Se", 0.8392, 0.3053, 0.1195], ["Mo", 0.3396, 0.9732, 0.0567], ["Se", 0.0082, 0.6392, 0.9932], ["Se", 0.0076, 0.639, 0.1203], ["Mo", 0.1736, 0.1379, 0.0567], ["Se", 0.8403, 0.8055, 0.9937], ["Se", 0.8421, 0.8056, 0.121], ["Mo", 0.3405, 0.473, 0.0575], ["Se", 0.0064, 0.1383, 0.9937], ["Se", 0.0077, 0.1373, 0.1211], ["Mo", 0.5081, 0.8034, 0.0574], ["Se", 0.1735, 0.4699, 0.9938], ["Se", 0.1744, 0.4718, 0.1216], ["Mo", 0.5087, 0.3076, 0.0569], ["Se", 0.174, 0.9725, 0.9928], ["Se", 0.1745, 0.9728, 0.1207], ["Mo", 0.6745, 0.639, 0.0577], ["Se", 0.3407, 0.3067, 0.9934], ["Se", 0.3414, 0.3051, 0.1202], ["Mo", 0.8403, 0.9712, 0.0574], ["Se", 0.5075, 0.6379, 0.9938], ["Se", 0.5078, 0.6381, 0.1216], ["Mo", 0.6728, 0.1372, 0.0571], ["Se", 0.3404, 0.8044, 0.9946], ["Se", 0.3397, 0.8048, 0.1198], ["Mo", 0.8411, 0.474, 0.0568], ["Se", 0.5087, 0.1409, 0.9941], ["Se", 0.5058, 0.1394, 0.1195], ["Mo", 0.0086, 0.8066, 0.0569], ["Se", 0.6748, 0.4739, 0.9933], ["Se", 0.6749, 0.4726, 0.1209], ["Mo", 0.009, 0.3053, 0.0582], ["Se", 0.6735, 0.9702, 0.9939], ["Se", 0.6734, 0.971, 0.1206], ["La", 0.1103, 0.632, 0.3378], ["O", 0.3291, 0.3623, 0.4006], ["O", 0.0393, 0.461, 0.5963], ["O", 0.3855, 0.0004, 0.8938], ["Zn", 0.3931, 0.658, 0.2894], ["O", 0.044, 0.8683, 0.7504], ["Zn", 0.5948, 0.2468, 0.2416], ["O", 0.2949, 0.0205, 0.5325], ["Zn", 0.6162, 0.8859, 0.6661], ["O", 0.6266, 0.2432, 0.409], ["Zn", 0.1828, 0.0524, 0.4823], ["La", 0.7713, 0.7154, 0.6123], ["La", 0.3343, 0.4499, 0.856], ["Zn", 0.0872, 0.3564, 0.6534], ["O", 0.3168, 0.5964, 0.9072], ["Zn", 0.5221, 0.259, 0.3529], ["O", 0.3397, 0.051, 0.7853], ["O", 0.0346, 0.6939, 0.2503], ["O", 0.5616, 0.5155, 0.6902], ["La", 0.0685, 0.3119, 0.5304], ["O", 0.3216, 0.6425, 0.3608], ["Zn", 0.2426, 0.1757, 0.3791], ["O", 0.3051, 0.1867, 0.6811], ["La", 0.2089, 0.1078, 0.6016], ["O", 0.8677, 0.0827, 0.2876], ["Zn", 0.2289, 0.4542, 0.3862], ["O", 0.8452, 0.1886, 0.3955], ["La", 0.2171, 0.172, 0.7594], ["O", 0.2043, 0.218, 0.5112], ["Zn", 0.9439, 0.7907, 0.2776], ["Zn", 0.6169, 0.1119, 0.6245], ["O", 0.6958, 0.9992, 0.6036], ["O", 0.7569, 0.7278, 0.2724], ["O", 0.0964, 0.3873, 0.3314], ["O", 0.9618, 0.75, 0.3502], ["O", 0.3384, 0.7815, 0.59], ["Zn", 0.2368, 0.5908, 0.5958], ["O", 0.9993, 0.3839, 0.7101], ["Zn", 0.5546, 0.1535, 0.8814], ["Zn", 0.7562, 0.7757, 0.8544], ["Zn", 0.1306, 0.4197, 0.2579], ["O", 0.6101, 0.2821, 0.8283], ["O", 0.1852, 0.1429, 0.8559], ["Zn", 0.947, 0.3759, 0.4266], ["Zn", 0.5109, 0.9692, 0.2232], ["O", 0.51, 0.0058, 0.6763], ["Zn", 0.4889, 0.3258, 0.6714], ["O", 0.8671, 0.5351, 0.7869], ["O", 0.6046, 0.1653, 0.3084], ["O", 0.6167, 0.5878, 0.8642], ["Zn", 0.2548, 0.9086, 0.4012], ["Zn", 0.989, 0.1981, 0.3401], ["O", 0.3374, 0.9553, 0.2233], ["Zn", 0.7158, 0.713, 0.4516], ["Zn", 0.4807, 0.9618, 0.3263], ["O", 0.5718, 0.9248, 0.3806], ["O", 0.1313, 0.4523, 0.4501], ["O", 0.9424, 0.3657, 0.2388], ["O", 0.9792, 0.0795, 0.7727], ["O", 0.0509, 0.2039, 0.6142], ["O", 0.3142, 0.0829, 0.4261], ["Zn", 0.5652, 0.788, 0.7776], ["O", 0.5209, 0.8527, 0.2734], ["O", 0.0881, 0.9722, 0.2643], ["O", 0.199, 0.7511, 0.7058], ["O", 0.7923, 0.8714, 0.4031], ["La", 0.5599, 0.1153, 0.7571], ["O", 0.1367, 0.7286, 0.4204], ["La", 0.3624, 0.785, 0.866], ["Zn", 0.9329, 0.5104, 0.5474], ["O", 0.7141, 0.2649, 0.5877], ["O", 0.179, 0.7265, 0.8126], ["Zn", 0.3312, 0.8645, 0.6552], ["Zn", 0.4602, 0.7442, 0.4119], ["La", 0.7147, 0.8754, 0.3188], ["O", 0.1751, 0.3676, 0.7883], ["O", 0.7213, 0.7617, 0.7794], ["O", 0.8007, 0.5941, 0.4475], ["Zn", 0.6218, 0.3684, 0.5673], ["O", 0.959, 0.9341, 0.5861], ["Zn", 0.8822, 0.0566, 0.4305], ["O", 0.8769, 0.1001, 0.502], ["Zn", 0.714, 0.3954, 0.4583], ["O", 0.4538, 0.3469, 0.5959], ["Zn", 0.8941, 0.9341, 0.5187], ["La", 0.4057, 0.4155, 0.4859], ["Zn", 0.2, 0.6436, 0.472], ["Zn", 0.0004, 0.7153, 0.8033], ["O", 0.5444, 0.3744, 0.235], ["O", 0.7076, 0.139, 0.9008], ["O", 0.643, 0.3188, 0.7051], ["Zn", 0.8829, 0.0349, 0.6227], ["O", 0.896, 0.4565, 0.3694], ["O", 0.4556, 0.5297, 0.2948], ["Zn", 0.4957, 0.5073, 0.366], ["O", 0.6335, 0.4618, 0.3441], ["Zn", 0.2267, 0.8744, 0.7616], ["Zn", 0.8119, 0.575, 0.3722], ["O", 0.3883, 0.7521, 0.4762], ["O", 0.4357, 0.3538, 0.7947], ["O", 0.0835, 0.6771, 0.5216], ["Zn", 0.4083, 0.4863, 0.6027], ["Zn", 0.6357, 0.5421, 0.2721], ["Zn", 0.4764, 0.6158, 0.6823], ["Zn", 0.8817, 0.9, 0.7409], ["Zn", 0.227, 0.7688, 0.2276], ["O", 0.3504, 0.1947, 0.3169], ["Zn", 0.211, 0.8373, 0.56], ["Zn", 0.7609, 0.2753, 0.3513], ["Zn", 0.8089, 0.1739, 0.2468], ["La", 0.6643, 0.5309, 0.7661], ["O", 0.008, 0.8988, 0.4673], ["Zn", 0.4546, 0.121, 0.4887], ["O", 0.8586, 0.3652, 0.4934], ["Zn", 0.3741, 0.3392, 0.2675], ["O", 0.2003, 0.3005, 0.2412], ["Zn", 0.0524, 0.7912, 0.6815], ["O", 0.5313, 0.6171, 0.4263], ["O", 0.4755, 0.7642, 0.7117], ["Zn", 0.2724, 0.0185, 0.2816], ["O", 0.0479, 0.0929, 0.3825], ["Zn", 0.6388, 0.0788, 0.4243], ["La", 0.8512, 0.4443, 0.663], ["O", 0.7945, 0.8986, 0.6769], ["O", 0.3953, 0.6369, 0.8063], ["O", 0.3016, 0.4939, 0.546], ["O", 0.1799, 0.897, 0.6283], ["O", 0.7146, 0.7727, 0.5205], ["O", 0.8219, 0.9583, 0.8731], ["La", 0.2214, 0.5786, 0.745], ["O", 0.5473, 0.3213, 0.498], ["Zn", 0.9913, 0.7176, 0.4667], ["Zn", 0.7508, 0.1817, 0.5262], ["O", 0.6587, 0.142, 0.2081], ["Zn", 0.9744, 0.8944, 0.3911], ["O", 0.7937, 0.5312, 0.5811], ["Zn", 0.9975, 0.032, 0.8477], ["O", 0.2886, 0.8926, 0.3299], ["Zn", 0.2817, 0.0553, 0.86], ["O", 0.8072, 0.2072, 0.7936], ["La", 0.5392, 0.8265, 0.5403], ["O", 0.9524, 0.8068, 0.8574], ["O", 0.2292, 0.6159, 0.2528], ["Zn", 0.7435, 0.0516, 0.8413], ["O", 0.8699, 0.648, 0.6792], ["O", 0.2794, 0.504, 0.658], ["O", 0.5476, 0.6826, 0.6104], ["O", 0.5831, 0.0534, 0.4953], ["Zn", 0.8021, 0.363, 0.8108], ["Zn", 0.9833, 0.2544, 0.7662], ["O", 0.5613, 0.9388, 0.8123], ["H", 0.9793, 0.6104, 0.2323], ["H", 0.1718, 0.251, 0.2096], ["H", 0.0665, 0.0434, 0.2666], ["H", 0.9319, 0.3876, 0.2041], ["H", 0.9725, 0.7916, 0.8918], ["H", 0.641, 0.5452, 0.8907], ["H", 0.7862, 0.2226, 0.91], ["H", 0.4839, 0.3131, 0.812]]}, "definitions": "The barrier for holes is the channel's valence edge less the insulator's, and that for electrons is the insulator's conduction edge less the channel's. By our own rule, the glass's valence edge passes over one filled level for every 20 anions, which in oxides usually puts it 0.2 to 0.7 eV under the highest, and with nitrogen can put it further. Its conduction edge passes over up to as many empty levels that are spread over fewer than ten atoms.", "run_times": ["r²SCAN and HSE06 on the channel in our DFT code, 2 runs (3 to 12 atoms): 10 to 58 s each on 16 vCPUs (AMD EPYC).", "melt, quench and vibrations of the glass with PET-MAD, 6 runs (126 atoms): 1,980 to 3,028 s each on 4 vCPUs (AMD EPYC).", "r²SCAN relaxation of the glass in our DFT code, 6 runs (126 atoms): 146 to 790 s each on 16 vCPUs (AMD EPYC).", "levels of the glass in our DFT code, once with HSE06 and twice with dielectric-dependent PBE0, 6 runs (126 atoms): 514 to 876 s each on 16 vCPUs (AMD EPYC).", "melt and quench of the film with PET-MAD, 16 runs (159 atoms): 1,170 to 3,720 s each on 4 vCPUs (AMD EPYC, Intel Xeon).", "relaxation of the sheet on the film with PET-MAD and D3, 16 runs (195 atoms): 300 to 738 s each on 4 vCPUs (AMD EPYC, Intel Xeon).", "r²SCAN+rVV10 relaxation of the stack in our DFT code, 16 runs (195 atoms): 84 to 333 s each on 16 vCPUs (AMD EPYC, Intel Xeon)."]}